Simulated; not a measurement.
{"material": "amorphous SiO₂/largely crystalline HfO₂ with an oxide layer of 50% Al and 50% Mg", "family": "dipole layers between amorphous silica and largely crystalline hafnia", "design": {"dopant": "Al", "codopant": "Mg", "share": 50}, "added_cations_1e14_per_cm2": {"Al": 3.63, "Mg": 3.63}, "method": "Learned potentials made this structure. NEP89 quenched the two films, and PET-MAD relaxed them, and then, with every mass set to 25 u, melted the middle of the stack at 5000 K, held it at 3200 K for 4.5 ps, cooled it to 1400 K in 9 ps and then to 100 K, and relaxed it. r²SCAN at 500 eV (PAW, Γ point, dipole correction) then relaxed it for up to 12 steps, towards 0.12 eV/Å. Atoms tagged 0 stayed where the potentials put them, and those tagged 2 moved as one body. The undoped stacks' and crystalline oxides' values were calculated beforehand in the DFT code, with the same PAW files. A threshold shift is the vacuum step of a blank, which is the same stack with a layer of HfO₂, less this stack's.", "check_against_measurements": "This method missed its check: for six elements, differences between mean shifts were 0.32 V off, where 0.25 was allowed and predicting no change gives 0.44. That supports a large change's direction, and not its size. The other quantities are unchecked. Measured with Al alone, in other stacks: +40 mV for each 10¹⁴/cm² (Suarez-Segovia et al., IEEE Electron Device Letters), and +0.12 V for 0.56 nm of its oxide (Zheng et al., IEEE Transactions on Electron Devices, 2022).", "limits": "There is no silicon channel, gate metal or fixed charge, and the layer was put at the interface by hand. The potentials have no explicit long-range electrostatics. PET-MAD's energies favour large dipoles more than r²SCAN's do, so it probably exaggerates differences between layers. The slab's free faces can set its gap. The melt's height is fixed by an assumed volume for each oxide, which the added thickness mostly repeats.", "note": "This is one small glass. Its step scatters from glass to glass by 0.6 to 1.2 V, depending on the layer, so only the mean of many is a prediction. A state's shares are as the DFT code divides it among the atoms, and another division would give other shares.", "zero_of_the_shifts": "The blank only adds HfO₂ to HfO₂, which should shift nothing, yet its vacuum step lies 0.26 ± 0.05 V from that of the stack with no layer, for an unknown cause. So the zero of these shifts is unsure by about that much, and those from the blank were mostly more negative than the measured ones.", "threshold_shift_of_all_cells_V": {"mean": -0.264, "standard_error": 0.083, "cells": 128, "mean_from_the_stack_with_no_layer": 0.0}, "r2SCAN": {"vacuum_step_hafnia_less_silica_eV": -1.124, "slab_gap_eV": 4.456, "highest_filled_state_shares": {"O": 0.93, "Si": 0.0, "Hf": 0.04, "Mg": 0.02, "Al": 0.0}, "lowest_empty_state_shares": {"O": 0.46, "Si": 0.01, "Hf": 0.49, "Mg": 0.02, "Al": 0.01}, "threshold_shift_V": -0.771, "largest_force_left_eV_per_angstrom": 0.099, "dopants": {"Al": {"effective_coordination_number": 4.18, "oxygen_bond_angstrom": 1.797, "share_of_its_oxygens_on_Si": 0.6, "share_of_its_oxygens_on_Hf": 0.53}, "Mg": {"effective_coordination_number": 4.87, "oxygen_bond_angstrom": 2.046, "share_of_its_oxygens_on_Si": 0.47, "share_of_its_oxygens_on_Hf": 0.68}}, "Si_O_Si_bridges": 40, "oxygens_on_one_Si": 16, "O_O_bonds": 0}, "structure_from_the_learned_potentials": {"cell_angstrom": [10.5, 10.5, 28.0], "elements": "O O O O Si Si O Si Si Si Si O O Si O O O O Si O O O Si O O O Si Si O Si Si Si Si O O O O Si O O O Si O Si O O O O Si O O O O O O Si Si O Si O O O O O Si O O O O Si O O Hf O O O O O O O O O O O O O O Hf O Hf O Hf O O Hf O O O O O Hf Hf O Hf O O O O O Hf O Hf Hf Hf O Hf O Hf O Hf O O O O O O Hf Hf Hf O Hf O O O Hf Hf Hf O O O O Hf Hf O Mg Al Mg O O O Al O Al Mg O Al Mg O O O O O", "tags": "111001101011111101001001001001000101011101111011100000110100111010100101112111121122211222112212121121212222222112221212121211122212112121121112111111111111111111", "positions_angstrom": [[2.223, 3.41, 10.601], [2.294, 1.53, 15.484], [1.734, 3.886, 15.008], [1.158, 9.436, 7.219], [10.282, 9.322, 8.025], [7.117, 3.013, 13.964], [5.235, 3.391, 11.312], [3.871, 9.848, 6.534], [9.795, 2.039, 12.848], [7.702, 5.45, 6.485], [4.144, 0.07, 9.386], [4.419, 7.362, 10.794], [0.867, 5.582, 10.951], [1.46, 0.574, 14.523], [2.605, 8.314, 12.337], [8.316, 2.013, 13.502], [6.388, 6.367, 6.286], [9.961, 1.007, 11.602], [8.786, 3.986, 8.878], [4.925, 8.612, 6.364], [10.338, 4.117, 9.241], [4.45, 1.598, 8.855], [5.206, 7.167, 7.046], [4.488, 4.944, 14.777], [5.641, 7.363, 8.612], [8.546, 9.056, 5.446], [3.759, 7.091, 12.252], [4.771, 2.083, 7.342], [7.656, 3.997, 5.75], [1.308, 4.476, 9.834], [1.164, 9.407, 5.608], [3.706, 4.853, 7.942], [9.131, 0.048, 5.848], [4.716, 5.03, 9.212], [3.899, 6.18, 7.006], [7.85, 3.66, 10.201], [9.299, 10.493, 7.478], [0.95, 5.253, 14.981], [6.327, 1.021, 11.704], [3.468, 2.61, 12.924], [9.624, 7.906, 7.565], [9.598, 10.025, 10.947], [10.26, 3.584, 12.488], [6.668, 10.142, 10.99], [5.531, 9.876, 9.863], [0.422, 7.996, 5.199], [3.126, 10.499, 10.67], [6.465, 5.783, 10.855], [5.334, 6.403, 9.864], [3.931, 3.467, 7.11], [6.352, 2.299, 7.21], [4.395, 0.877, 6.298], [0.125, 0.099, 5.142], [2.744, 9.601, 5.349], [7.152, 4.121, 12.778], [2.959, 9.923, 12.177], [9.46, 7.758, 5.929], [6.579, 9.404, 14.93], [7.792, 2.586, 6.556], [8.871, 6.288, 5.709], [9.083, 6.004, 12.158], [5.776, 7.591, 16.748], [9.946, 4.745, 15.369], [8.246, 1.367, 5.566], [6.687, 4.195, 11.231], [8.867, 2.793, 7.767], [1.812, 0.186, 12.979], [2.251, 5.004, 8.64], [7.91, 5.144, 8.091], [10.478, 5.208, 12.243], [3.472, 9.816, 8.121], [10.492, 9.562, 9.64], [4.429, 4.192, 18.713], [0.496, 3.08, 17.847], [1.608, 9.513, 22.855], [9.105, 1.514, 16.8], [0.858, 5.895, 13.474], [8.312, 4.52, 17.409], [0.368, 5.938, 18.245], [6.85, 6.015, 22.858], [0.941, 8.292, 18.06], [4.368, 10.356, 12.954], [1.922, 7.763, 21.038], [9.666, 9.518, 22.806], [9.662, 6.022, 22.813], [1.124, 0.547, 18.092], [3.32, 2.449, 19.299], [5.703, 0.765, 22.427], [4.453, 4.272, 20.845], [8.295, 6.018, 21.336], [3.348, 9.494, 19.22], [4.722, 7.533, 18.595], [4.452, 0.765, 20.84], [7.178, 4.267, 21.042], [8.392, 5.972, 15.859], [7.177, 0.766, 21.042], [3.038, 6.016, 19.014], [4.408, 6.025, 22.803], [8.591, 6.083, 19.348], [5.853, 2.709, 18.587], [5.707, 4.267, 22.43], [2.387, 9.642, 17.423], [7.177, 7.767, 21.045], [5.004, 0.691, 18.741], [1.926, 0.765, 21.038], [9.705, 0.767, 20.852], [9.664, 2.516, 22.807], [6.851, 9.517, 22.858], [1.923, 4.269, 21.033], [3.04, 9.514, 21.322], [4.41, 9.518, 22.795], [9.792, 0.908, 18.604], [3.7, 3.28, 14.982], [0.46, 0.765, 22.433], [9.704, 4.269, 20.853], [5.702, 7.766, 22.431], [3.404, 5.544, 12.258], [0.461, 4.266, 22.434], [8.48, 7.671, 17.046], [0.458, 7.764, 22.436], [8.85, 9.615, 18.947], [1.607, 6.012, 22.856], [7.343, 3.613, 15.436], [1.607, 2.519, 22.849], [7.152, 6.481, 14.429], [8.579, 2.517, 19.167], [7.428, 2.596, 17.278], [3.043, 6.017, 21.325], [8.293, 9.517, 21.334], [4.41, 2.518, 22.794], [9.762, 4.377, 18.768], [6.851, 2.516, 22.854], [6.62, 0.692, 17.294], [3.804, 0.58, 17.24], [8.295, 2.516, 21.333], [9.65, 7.678, 18.734], [3.042, 2.518, 21.32], [3.271, 7.786, 17.152], [5.89, 9.263, 18.684], [9.705, 7.764, 20.852], [3.64, 3.567, 16.984], [8.341, 7.573, 13.042], [6.966, 9.155, 16.882], [4.452, 7.765, 20.842], [0.872, 7.929, 14.508], [5.597, 9.187, 13.543], [0.013, 2.769, 15.894], [4.703, 7.628, 13.505], [5.609, 5.771, 18.654], [9.486, 7.443, 14.622], [1.88, 6.724, 17.703], [0.119, 1.523, 14.205], [3.502, 3.879, 11.686], [2.314, 2.169, 17.636], [1.486, 6.49, 15.861], [4.996, 1.756, 12.539], [5.272, 6.605, 15.118], [8.11, 10.136, 10.298], [5.676, 2.247, 14.107], [1.36, 9.643, 15.324], [6.732, 8.934, 12.17], [9.59, 8.927, 12.142]]}, "structure_after_r2SCAN": {"cell_angstrom": [10.5, 10.5, 28.0], "elements": "O O O O Si Si O Si Si Si Si O O Si O O O O Si O O O Si O O O Si Si O Si Si Si Si O O O O Si O O O Si O Si O O O O Si O O O O O O Si Si O Si O O O O O Si O O O O Si O O Hf O O O O O O O O O O O O O O Hf O Hf O Hf O O Hf O O O O O Hf Hf O Hf O O O O O Hf O Hf Hf Hf O Hf O Hf O Hf O O O O O O Hf Hf Hf O Hf O O O Hf Hf Hf O O O O Hf Hf O Mg Al Mg O O O Al O Al Mg O Al Mg O O O O O", "tags": "111001101011111101001001001001000101011101111011100000110100111010100101112111121122211222112212121121212222222112221212121211122212112121121112111111111111111111", "positions_angstrom": [[2.218, 3.513, 10.683], [2.306, 1.694, 15.485], [2.153, 4.058, 14.703], [1.158, 9.436, 7.219], [10.282, 9.322, 8.025], [7.334, 3.012, 13.824], [5.298, 3.449, 11.307], [3.871, 9.848, 6.534], [9.968, 2.194, 12.661], [7.702, 5.45, 6.485], [4.251, 0.04, 9.341], [4.424, 7.38, 10.789], [0.867, 5.743, 10.817], [1.594, 0.712, 14.431], [2.77, 8.332, 12.525], [8.455, 2.011, 13.202], [6.388, 6.367, 6.286], [10.217, 1.2, 11.398], [8.786, 3.986, 8.878], [4.925, 8.612, 6.364], [10.339, 4.102, 9.258], [4.45, 1.598, 8.855], [5.206, 7.167, 7.046], [4.97, 4.904, 14.672], [5.641, 7.363, 8.612], [8.546, 9.056, 5.446], [3.922, 7.096, 12.303], [4.771, 2.083, 7.342], [7.656, 3.997, 5.75], [1.301, 4.524, 9.837], [1.164, 9.407, 5.608], [3.706, 4.853, 7.942], [9.131, 0.048, 5.848], [4.708, 5.041, 9.216], [3.899, 6.18, 7.006], [7.864, 3.66, 10.188], [9.299, 10.493, 7.478], [1.324, 5.392, 14.774], [6.316, 1.03, 11.501], [3.607, 2.593, 12.899], [9.624, 7.906, 7.565], [9.748, 10.199, 10.882], [10.314, 3.784, 12.391], [6.79, 10.188, 10.8], [5.708, 9.887, 9.622], [0.422, 7.996, 5.199], [3.355, 10.391, 10.701], [6.502, 5.824, 10.81], [5.339, 6.413, 9.858], [3.931, 3.467, 7.11], [6.352, 2.299, 7.21], [4.395, 0.877, 6.298], [0.125, 0.099, 5.142], [2.744, 9.601, 5.349], [7.271, 4.201, 12.728], [3.169, 9.932, 12.236], [9.46, 7.758, 5.929], [7.185, 9.286, 14.534], [7.792, 2.586, 6.556], [8.871, 6.288, 5.709], [9.173, 6.276, 12.163], [6.077, 7.855, 16.502], [10.373, 4.852, 15.285], [8.246, 1.367, 5.566], [6.739, 4.256, 11.209], [8.867, 2.793, 7.767], [2.011, 0.282, 12.918], [2.251, 5.004, 8.64], [7.91, 5.144, 8.091], [10.523, 5.42, 12.156], [3.472, 9.816, 8.121], [10.585, 9.58, 9.611], [4.843, 4.337, 18.517], [0.873, 3.172, 17.736], [2.089, 9.659, 22.671], [9.541, 1.546, 16.663], [1.034, 6.051, 13.306], [8.682, 4.61, 17.233], [0.725, 6.068, 17.935], [7.331, 6.161, 22.674], [1.364, 8.419, 17.91], [4.555, 10.347, 13.031], [2.403, 7.909, 20.854], [10.146, 9.664, 22.621], [10.143, 6.168, 22.628], [1.577, 0.648, 18.071], [3.785, 2.545, 19.118], [6.184, 0.911, 22.242], [4.934, 4.418, 20.661], [8.776, 6.164, 21.152], [3.812, 9.668, 18.991], [5.104, 7.719, 18.378], [4.933, 0.911, 20.656], [7.659, 4.413, 20.858], [8.867, 6.134, 15.814], [7.658, 0.912, 20.858], [3.437, 6.175, 18.825], [4.889, 6.171, 22.619], [9.033, 6.227, 19.16], [6.238, 2.837, 18.327], [6.187, 4.413, 22.245], [2.75, 9.801, 17.204], [7.657, 7.913, 20.86], [5.367, 0.823, 18.507], [2.406, 0.911, 20.854], [10.186, 0.913, 20.668], [10.145, 2.662, 22.622], [7.332, 9.663, 22.674], [2.404, 4.415, 20.848], [3.521, 9.66, 21.138], [4.89, 9.664, 22.611], [10.238, 1.04, 18.479], [4.04, 3.333, 14.91], [0.941, 0.911, 22.249], [10.185, 4.415, 20.669], [6.183, 7.912, 22.246], [3.53, 5.561, 12.336], [0.942, 4.412, 22.249], [8.832, 7.862, 16.951], [0.939, 7.91, 22.252], [9.285, 9.764, 18.84], [2.088, 6.158, 22.672], [7.706, 3.509, 15.285], [2.088, 2.665, 22.665], [7.548, 6.494, 14.47], [8.993, 2.65, 19.002], [7.864, 2.651, 17.102], [3.524, 6.162, 21.14], [8.774, 9.663, 21.15], [4.891, 2.663, 22.61], [10.145, 4.517, 18.587], [7.332, 2.662, 22.669], [6.957, 0.801, 16.989], [4.178, 0.744, 16.964], [8.776, 2.662, 21.148], [10.077, 7.844, 18.576], [3.523, 2.664, 21.136], [3.64, 7.953, 16.951], [6.336, 9.414, 18.48], [10.186, 7.91, 20.668], [3.873, 3.747, 16.866], [8.544, 7.88, 13.155], [7.361, 9.296, 16.66], [4.933, 7.911, 20.658], [1.243, 8.064, 14.255], [5.867, 9.201, 13.389], [0.476, 2.892, 15.748], [5.001, 7.621, 13.44], [5.985, 5.936, 18.32], [9.854, 7.633, 14.581], [2.273, 6.86, 17.478], [0.303, 1.691, 14.015], [3.553, 3.913, 11.715], [2.658, 2.291, 17.548], [1.927, 6.63, 15.615], [5.134, 1.821, 12.442], [5.666, 6.603, 15.026], [8.269, 10.332, 10.221], [5.893, 2.246, 13.988], [1.592, 9.772, 15.22], [6.851, 8.964, 11.926], [9.742, 9.202, 12.158]]}, "run_times": ["melt and quench of 2 cells with the learned potential PET-MAD, 64 runs (162 atoms): 2,383 to 5,736 s each on 4 vCPUs (AMD EPYC, Intel Xeon).", "r²SCAN relaxation, 128 runs (162 atoms): 90 to 1,083 s each on 16 vCPUs (AMD EPYC, Intel Xeon).", "HSE06 single point, 4 runs (162 atoms): 473 to 665 s each on 16 vCPUs (AMD EPYC, Intel Xeon)."]}